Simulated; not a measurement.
{"formula": "CsSmCdSe3", "space_group": "Cmcm", "property": "electric field gradients and quadrupole couplings", "method": {"name": "r²SCAN+rVV10", "program": "our DFT code", "known_error": "In our tests on 74 crystals, 83 quadrupole couplings of various elements lay typically 10% from the measured ones, and within 25% four times in five, though small ones can be far off."}, "notes": ["The gradients are for atoms at rest. Vzz is the tensor's principal value of largest size. A coupling is the size of eQVzz/h, for the isotope's tabulated quadrupole moment Q (Stone, IAEA, INDC(NDS)-0833, 2021). A site's number counts its element's sites in the structure's order.", "Any hyperfine field from the 4f moments of Sm is left out.", "The remaining notes are on the crystal's structure and ground state.", "Sm is calculated as trivalent, with its 4f electrons held in the core, so their moment and levels are left out. Its PAW file is pslibrary's, regenerated with an added f projector that was set by agreement with VASP.", "Sm's empty 4f level may really lie below the conduction band, and narrow the gap.", "The gap in r²SCAN+rVV10 is usually too narrow, unless a real 4f level lies inside it."], "caution": "Some of these results are doubtful; see the notes after them.", "structure": {"cell": {"a": 4.306, "b": 15.795, "c": 11.225}, "sites": [["Cs", "4c", 0, 0.2572, 0.25], ["Sm", "4a", 0, 0, 0], ["Cd", "4c", 0, 0.5419, 0.25], ["Se", "4c", 0, 0.9399, 0.25], ["Se", "8f", 0, 0.3771, 0.5483]], "relaxed_in": "r²SCAN+rVV10", "starting_structure": "a measured one from the Crystallography Open Database"}, "values": {"sites": {"Cs": {"Vzz_1e21_V_per_m2": 4.37, "asymmetry": 0.19, "Vzz_axis": "along a", "isotope": "133Cs", "quadrupole_coupling_size_MHz": 0.363, "highest_NQR_line_MHz": 0.077}, "Sm": {"Vzz_1e21_V_per_m2": null}, "Cd": {"Vzz_1e21_V_per_m2": -7.21, "asymmetry": 0.06}, "Se1": {"Vzz_1e21_V_per_m2": -9.74, "asymmetry": 0.9}, "Se2": {"Vzz_1e21_V_per_m2": 17.5, "asymmetry": 0.06}}}, "ground_state": {"method": "r²SCAN+rVV10", "program": "our DFT code", "energy_above_hull_meV_per_atom": 0, "magnetic_order_without_4f_moments": "none"}, "notes_on_the_results": {"notes": ["In 10²¹ V/m², Vzz comes out as +6.38 (asymmetry 0.44) at Sm. That isn't given as a value, since the 4f electrons are frozen as a round shell, which leaves out their own gradient.", "Where the asymmetry is near 1, Vzz's sign and axis say little."]}, "run_times": {"this_property": ["Our DFT code, r²SCAN+rVV10 single point with electric field gradients (12 atoms, 120 k-points): 38 s on 4 vCPUs (AMD EPYC)."]}}